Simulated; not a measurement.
{"formula": "AgCuZnSnSe4", "space_group": "I-4", "property": "point defect", "of": {"defect": "Sn vacancy"}, "method": {"name": "HSE06 supercell at one k-point, with the atoms held where r²SCAN+rVV10 left them after a search in PBEsol, and corrected for its size", "program": "VASP 6.6.1, with our DFT code for the band gap and the permittivities, and pydefect 0.10.1 for the correction", "known_error": "This sort of defect wasn't checked systematically, but donors' levels deeper than 0.1 eV were 0.3 eV from measured ones on average, and anion vacancies' 0.5 eV."}, "notes": ["The remaining notes are on the crystal's structure and ground state.", "r²SCAN+rVV10 puts Cu's and Ag's filled d levels too high, so such a compound's gap is typically 0.6 to 1.1 eV too narrow, and can close."], "caution": "Some of these results are doubtful; see the notes after them.", "structure": {"cell": {"a": 5.804, "c": 11.531}, "sites": [["Ag", "2a", 0, 0, 0], ["Cu", "2c", 0, 0.5, 0.25], ["Zn", "2b", 0, 0, 0.5], ["Sn", "2d", 0, 0.5, 0.75], ["Se", "8g", 0.2257, 0.2497, 0.3727]], "relaxed_in": "r²SCAN+rVV10", "starting_structure": "a calculated one from the Open Quantum Materials Database"}, "values": {"host_band_gap_eV": 0.79, "stable_charges": [2, 1, 0], "transition_levels": [{"charges": "+2/+1", "above_valence_band_eV": 0.17, "below_conduction_band_eV": 0.62}, {"charges": "+1/0", "above_valence_band_eV": 0.29, "below_conduction_band_eV": 0.5}]}, "ground_state": {"method": "r²SCAN+rVV10", "program": "our DFT code", "energy_above_hull_meV_per_atom": 21, "magnetic_order": "none"}, "notes_on_the_results": {"notes": ["Charges from +2 to −4 were calculated, in a supercell of 48 atoms whose images lie 10.8 Å apart. There, at one mean-value k-point, away from Γ, VASP relaxed 35 defect structures with PBEsol, and then, with r²SCAN+rVV10, the best at each charge that the defect held. A relaxation stops, often at its first step in the second functional, once it is predicted to gain under 4 meV more in the first or 8 meV in the second, and that gain is counted. One that runs out of steps may have up to 50 meV left. The size correction (after Kumagai and Oba) uses a static permittivity of 12.4 to 12.9 by axis, from our DFT code's perturbation theory with r²SCAN. That functional gives this crystal a direct gap of only 0.13 eV, so the permittivity is a rough one, from a coarse k-mesh that avoids the points of high symmetry.", "VASP then ran HSE06 on six of the defect's structures and on the perfect cell, with the atoms held. Those are the states that were stable in r²SCAN or might become so, and the hybrid hasn't tested any other charge. The valence-band top is the perfect cell's highest level, moved by r²SCAN's step from its k-point to the true top, and the gap of 0.8 eV is HSE06's by our DFT code. These values leave out spin–orbit coupling, which narrows the ground state's gap by 0.04 eV.", "As the Fermi level rises through the gap, the defect's charge goes from +2 to +1, then 0. (+2/+1) lies 0.17 eV above the valence-band top and 0.62 eV below the conduction-band bottom. (+1/0) lies 0.29 eV above the valence-band top and 0.50 eV below the conduction-band bottom. No negative state was found to be stable in the gap (though the crossing (0/−1) lies only 0.21 eV inside the conduction band).", "Counting from the valence-band top, the study from r²SCAN+rVV10's energies, in the same gap, has (+2/+1) at 0.18 eV; (+1/0) at 0.34 eV; (0/−1) at 0.65 eV. Not all of that study's levels are settled.", "At a charge of 0, one Se atom nearby moves 2.0 Å, into the empty site, and then has 2 Se at 2.41 to 2.45 Å and 1 Ag at 2.62 Å. At a charge of +1, with one unpaired electron and 65% of the atoms' spin on three Se, one Se atom nearby moves 2.8 Å, into the empty site, and then has 3 Se at 2.48 to 2.60 Å. At a charge of +2, one Se atom nearby moves 2.6 Å, into the empty site, and then has 3 Se at 2.42 to 2.50 Å.", "At a charge of −2 or above, the vacancy's holes can bond the anions around it in many ways. So further starting structures brought those anions together, or moved one towards the empty site. The most promising new structures, if any, were also relaxed in r²SCAN+rVV10, and count where it finds them clearly lower. A still lower one isn't ruled out. That near the valence-band top, and at so high a charge, (+2/+1) may not lie in the gap at all, given the error of the correction for the cell's size.", "At a charge of 0, +1 and +2 it has in effect become Se on Sn's site beside a vacancy of Se. No barrier to that change was calculated, so a plain vacancy may persist, with other levels. Only the nearest neighbours are listed, so longer bonds may be left out.", "The charge +1 is stable by only 0.06 eV, which is within this method's error, so it may not be stable at all."]}, "run_times": {"this_property": ["Our DFT code, r²SCAN single point, 2 runs (8 atoms): 15 s (200 k-points) and 30 s (4×4×4 k-mesh) on 4 vCPUs.", "Our DFT code, r²SCAN single point with band energies, 4 runs (8 atoms): from 11 s (5×5×5 k-mesh, bands at 4 k-points) to 27 s (128 k-points, bands at 97 k-points) on 4 vCPUs (Intel Xeon 6975P-C), summing to 64 s.", "Our DFT code, HSE06 single point with band energies, 2 runs (8 atoms, 75 k-points): 46 s (bands at 3 k-points) and 68 s (bands at 1 k-point) on 16 vCPUs (AMD EPYC).", "Our DFT code, HSE06 single point (8 atoms, 75 k-points): 39 s on 16 vCPUs (AMD EPYC).", "Our DFT code, r²SCAN DFPT permittivity and Born charges with their ground state (8 atoms, 4×4×4 k-mesh): 11 min on 4 vCPUs (Intel Xeon 6975P-C).", "Our DFT code, r²SCAN DFPT Γ-point phonons with their ground state (8 atoms, 4×4×4 k-mesh): 23 min on 4 vCPUs (AMD EPYC 9R45).", "pydefect, finite-size charge corrections, 37 runs: 2 to 4 s each on 4 vCPUs, summing to 86 s.", "Its runs, timed or not, include those on the perfect crystal, and the semilocal search for the defect's structures."]}}